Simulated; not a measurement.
{"formula": "RuRhGaGe", "space_group": "F-43m", "property": "orbital make-up of the electronic states", "method": {"name": "r²SCAN, with Löwdin's projections of the states", "program": "our DFT code", "known_error": "In our tests on 61 crystals, our DFT code and VASP agreed within 0.05 eV on a centre and 1 point on a share nine times in ten, but another choice of orbitals often changes a share by 10 to 60% of itself, and typically moves a centre by 0.1 eV, or by 0.3 for an early metal's d and 0.7 for a metal's p."}, "notes": ["Our DFT code projects the states on free atoms' orbitals, made orthogonal by Löwdin's method, and our own script averages over energy, so counts and shares are approximate.", "A shell's centre is the mean energy of the middle 80% of its filled states, over all its element's atoms, and its marks are the means around their 10% and 90% points. Its count includes its share of the bonds, so a formally empty shell has one too.", "Energies are from the Fermi level, and states are counted down to −12 eV, or −17 for Ga 4s, Ga 4p, Ge 4s and Ge 4p. A shell may have gaps between its marks, so its centre is a mean and needn't be a level. Weight in a distant band can pull a mark far out, and the centre too.", "Densities of states are of both spins, and are converged to about 5%, except beside narrow peaks and in dips. Those at the Fermi level are averaged over about 0.1 eV, so beside a steep edge they take in its tail.", "The rest of the states lies in shells that aren't named, such as most elements' outer s, or in no orbital, as between the atoms. Most metals' empty p shells aren't projected on, so their neighbours' counts and shares take in part of that weight."], "values": {"filled_shells": {"Ru 4d": {"electrons_per_atom": 7.6, "centre_eV": -2.92, "lower_mark_eV": -6.1, "upper_mark_eV": -1.3}, "Rh 4d": {"electrons_per_atom": 8.4, "centre_eV": -3.53, "lower_mark_eV": -6.2, "upper_mark_eV": -1.7}, "Ga 4s": {"electrons_per_atom": 1.0, "centre_eV": -8.1, "lower_mark_eV": -10.5, "upper_mark_eV": -3.2}, "Ga 4p": {"electrons_per_atom": 2.0, "centre_eV": -5.13, "lower_mark_eV": -10.5, "upper_mark_eV": -1.8}, "Ge 4s": {"electrons_per_atom": 1.3, "centre_eV": -10.16, "lower_mark_eV": -12.0, "upper_mark_eV": -3.8}, "Ge 4p": {"electrons_per_atom": 2.5, "centre_eV": -5.33, "lower_mark_eV": -8.5, "upper_mark_eV": -2.3}}, "states_at_the_fermi_level_per_eV_per_atom": 0.25, "mean_states_per_eV_per_atom_in_ranges_from_the_fermi_level": {"−1.5 to 0 eV": 0.33, "−0.3 to 0 eV": 0.19, "0 to 0.3 eV": 0.32, "0 to 1.5 eV": 0.57}, "shares_at_the_fermi_level_percent": {"Ru 4d": 49, "Rh 4d": 29, "Ge 4s": 6, "Ga 4p": 5, "Ge 4p": 4, "Ga 4s": 4, "the rest": 3}, "states_at_the_fermi_level_per_eV_per_atom_of_its_element": {"Ru 4d": 0.5, "Rh 4d": 0.3, "Ga 4s": 0.038, "Ga 4p": 0.046, "Ge 4s": 0.061, "Ge 4p": 0.044}}, "structure": {"cell": {"a": 6.02}, "sites": [["Ru", "4a", 0, 0, 0], ["Rh", "4b", 0.5, 0.5, 0.5], ["Ga", "4c", 0.25, 0.25, 0.25], ["Ge", "4d", 0.75, 0.75, 0.75]], "relaxed_in": "r²SCAN", "starting_structure": "a calculated one from the Alexandria database"}, "ground_state": {"method": "r²SCAN", "program": "our DFT code", "energy_above_hull_meV_per_atom": 82, "magnetic_order": "none"}, "notes_on_the_results": {"notes": ["Within 1.5 eV of the Fermi level the density of states, per eV and atom and averaged over about 0.1 eV, is highest (1.13) at +0.55 eV. It stays above half of that from +0.33 to +0.93 eV. Within 1.5 eV of the Fermi level it is lowest (0.19) at −0.10 eV."]}, "run_times": {"this_property": ["Our DFT code, r²SCAN single point with density of states (4 atoms, 10×10×10 k-mesh, 19×19×19 k-mesh for the density of states): 29 s on 4 vCPUs (Intel Xeon)."]}}